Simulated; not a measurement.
{"formula": "HfCu2", "space_group": "I4/mmm", "property": "orbital make-up of the electronic states", "method": {"name": "r²SCAN, with Löwdin's projections of the states", "program": "our DFT code", "known_error": "In our tests on 61 crystals, our DFT code and VASP agreed within 0.05 eV on a centre and 1 point on a share nine times in ten, but another choice of orbitals often changes a share by 10 to 60% of itself, and typically moves a centre by 0.1 eV, or by 0.3 for an early metal's d and 0.7 for a metal's p."}, "notes": ["Our DFT code projects the states on free atoms' orbitals, made orthogonal by Löwdin's method, and our own script averages over energy, so counts and shares are approximate.", "A shell's centre is the mean energy of the middle 80% of its filled states, over all its element's atoms, and its marks are the means around their 10% and 90% points. Its count includes its share of the bonds, so a formally empty shell has one too.", "Energies are from the Fermi level, and states are counted down to −12 eV, or −17 for Hf 5d. A shell may have gaps between its marks, so its centre is a mean and needn't be a level. Weight in a distant band can pull a mark far out, and the centre too.", "Densities of states are of both spins, and are converged to about 5%, except beside narrow peaks and in dips. Those at the Fermi level are averaged over about 0.1 eV, so beside a steep edge they take in its tail.", "The rest of the states lies in shells that aren't named, such as most elements' outer s, or in no orbital, as between the atoms. Most metals' empty p shells aren't projected on, so their neighbours' counts and shares take in part of that weight.", "These states are calculated without spin–orbit coupling, which would split Hf 5d."], "caution": "The crystal's structure or ground state is in some doubt; see the notes after the results.", "values": {"filled_shells": {"Hf 5d": {"electrons_per_atom": 3.4, "centre_eV": -2.75, "lower_mark_eV": -5.4, "upper_mark_eV": -0.3}, "Cu 3d": {"electrons_per_atom": 9.6, "centre_eV": -3.81, "lower_mark_eV": -4.8, "upper_mark_eV": -2.9}}, "states_at_the_fermi_level_per_eV_per_atom": 0.47, "mean_states_per_eV_per_atom_in_ranges_from_the_fermi_level": {"−1.5 to 0 eV": 0.39, "−0.3 to 0 eV": 0.53, "0 to 0.3 eV": 0.31, "0 to 1.5 eV": 0.64}, "shares_at_the_fermi_level_percent": {"Hf 5d": 73, "Cu 3d": 14, "the rest": 12}, "states_at_the_fermi_level_per_eV_per_atom_of_its_element": {"Hf 5d": 1.03, "Cu 3d": 0.1}}, "structure": {"cell": {"a": 3.259, "c": 8.379}, "sites": [["Hf", "2a", 0, 0, 0], ["Cu", "4e", 0, 0, 0.3214]], "relaxed_in": "r²SCAN", "starting_structure": "a calculated one from the Alexandria database"}, "ground_state": {"method": "r²SCAN", "program": "our DFT code", "energy_above_hull_meV_per_atom": 60, "magnetic_order": "none"}, "notes_on_the_results": {"notes": ["Within 1.5 eV of the Fermi level the density of states, per eV and atom and averaged over about 0.1 eV, is highest (1.23) at +1.15 eV. Within 1.5 eV of the Fermi level it is lowest (0.23) at −0.35 eV.", "The remaining notes are on the crystal's structure and ground state.", "Another structure of this formula, one from Alexandria in space group P6/mmm, lies 18 meV per atom below the crystal."]}, "run_times": {"this_property": ["Our DFT code, r²SCAN single point with density of states (3 atoms, 12×12×12 k-mesh, 22×22×22 k-mesh for the density of states): 41 s on 4 vCPUs (Intel Xeon)."]}}